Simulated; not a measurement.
{"formula": "CsK2Cu2F7", "space_group": "I4/mmm", "property": "magnetic ground state among collinear orders", "method": {"name": "r²SCAN", "program": "dft", "known_error": "On oxides and halides that come out as metals without a U in our tests, it told rightly whether a magnet has a net moment or is an antiferromagnet in 25 of 44, and gave moments to 32 of 38 that have no magnetic order. Its competing phases and elements may have used any of our builds. Put on one zero, their energies agreed within 0.13 meV per atom in nine of ten, but about one magnetic run in fifty ended in another state."}, "notes": ["The moments are spins alone, and a site's is that within a sphere whose radius is about 0.4 of its atom's shortest bond.", "A label such as F2 counts that element's sites, in the structure's order.", "Without a U, r²SCAN can turn an insulating oxide or halide with moments into a metal.", "r²SCAN can give a metal moments that are too large, or that the real one lacks, and can choose the wrong order."], "caution": "Some of these results are doubtful; see the notes after them.", "structure": {"cell": {"a": 4.184, "c": 20.748}, "sites": [["Cs", "2a", 0, 0, 0], ["K", "4e", 0, 0, 0.1837], ["Cu", "4e", 0, 0, 0.4017], ["F", "2b", 0, 0, 0.5], ["F", "4e", 0, 0, 0.3097], ["F", "8g", 0, 0.5, 0.1014]], "relaxed_in": "r²SCAN", "starting_structure": "a calculated one from the Alexandria database"}, "values": {"magnetic_order": "antiferromagnetic", "kind_of_order_is_decided_in_this_method": true, "net_moment_μB_per_formula_unit": 0.0, "site_moments_μB": {"Cu": [0.74, -0.74], "F2": [0.08, -0.08], "F3": [0.06, -0.06]}, "list_of_orders": [{"order": "spins opposed in all of the Cu–Cu pairs at 4.12 Å, none at 4.16 Å and none at 6.98 Å", "energy_meV_per_magnetic_atom": -8.7}, {"order": "the ground state's order (spins opposed in all of the Cu–Cu pairs at 4.12 Å, none at 4.16 Å and all at 6.98 Å)", "energy_meV_per_magnetic_atom": -8.6}, {"order": "parallel spins", "energy_meV_per_magnetic_atom": 0}, {"order": "spins opposed in none of the Cu–Cu pairs at 4.12 Å, none at 4.16 Å and all at 6.98 Å", "energy_meV_per_magnetic_atom": 0.0}, {"order": "spins opposed in all of the Cu–Cu pairs at 4.12 Å, all at 4.16 Å and half at 6.98 Å", "energy_meV_per_magnetic_atom": 41}]}, "ground_state": {"method": "r²SCAN", "program": "dft", "energy_above_hull_meV_per_atom": 58}, "notes_on_the_results": {"notes": ["By their coarse meshes of k-points, the list's energies can be several meV off.", "Spins are opposed in all of the Cu–Cu pairs at 4.08 Å and in none at 4.18 Å. The spins form alternating (001) layers, 4.1 to 6.3 Å apart. The pairs that F bridges at over 140° are Cu–F–Cu at 4.08 Å (180°), all opposed; and Cu–F–Cu at 4.18 Å (177°), all parallel.", "This is the lowest state found from nine collinear starts. The list's distances and energies, per Cu, are from rougher runs with fewer k-points, on the structure relaxed from parallel spins. With the two compared states relaxed and with the full k-points, this state lies 11.0 meV per Cu below parallel spins. The list leaves out further states, from +28 up.", "The Cu ions lie on a symmetry axis and, by a rough count from the net moment, may have their d level partly filled, and no run started from a Jahn–Teller distortion that alternates from ion to ion. So r²SCAN could have missed a gap that needs such a distortion, or an order of the orbitals or charges."]}}